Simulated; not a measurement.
{"formula": "ScNiAs2", "space_group": "I4/mmm", "property": "plasma frequency and Fermi velocity", "method": {"name": "r²SCAN", "program": "The DFT code and BoltzTraP2 26.3.1", "known_error": "In our tests on 28 metals, its plasma frequencies missed the measured ones by 13% in the median and were mostly too high, most of all in the magnets Fe and FeSn, at 1.7 and 2.6 times the measured."}, "notes": ["BoltzTraP2 interpolated the bands from 9205 irreducible k-points. The sums over the Fermi surface are at 300 K, without spin–orbit coupling. The plasma frequency is Drude's, unscreened. All electrons are taken to have one mean free path λ, which isn't calculated. Correlations that make electrons heavier are left out.", "These are the figures of the magnetic order that is given, and can change much with that order.", "The remaining notes are on the crystal's structure and ground state.", "r²SCAN can give a metal moments that are too large, or that the real one lacks, and can choose the wrong order."], "caution": "The crystal's structure or ground state is in some doubt; see the notes after the results.", "values": {"plasma_frequency_eV": 4.01, "rms_fermi_velocity_1e5_m_per_s": 4.99, "resistivity_times_mean_free_path_1e-16_ohm_m2": 18.3, "lowest_plasma_frequency_eV": 1.9, "highest_plasma_frequency_eV": 4.73, "resistivity_times_mean_free_path_along_best_axis_1e-16_ohm_m2": 13.5, "resistivity_times_mean_free_path_along_worst_axis_1e-16_ohm_m2": 63.9}, "structure": {"cell": {"a": 3.754, "c": 18.645}, "sites": [["Sc", "4e", 0, 0, 0.1206], ["Ni", "4d", 0, 0.5, 0.25], ["As", "4c", 0, 0.5, 0], ["As", "4e", 0, 0, 0.3295]], "relaxed_in": "r²SCAN", "starting_structure": "a calculated one from the Alexandria database"}, "ground_state": {"method": "r²SCAN", "program": "dft", "energy_above_hull_meV_per_atom": 140, "magnetic_order": "antiferromagnetic", "kind_of_order_is_decided_in_this_method": false}, "notes_on_the_results": {"notes": ["The plasma frequency is 4.73 eV in the ab plane and 1.90 along c, with a root mean square of 4.01. On their own k-mesh, these sums have 0.41 states per eV and atom at the Fermi level.", "The resistivity times λ is 13.5 × 10⁻¹⁶ Ω m² in the ab plane and 63.9 along c, with a harmonic mean of 18.3.", "The remaining notes are on the crystal's structure and ground state.", "The magnetic order is undecided, since the lowest states are too close to rank with confidence."]}, "run_times": {"this_property": ["r²SCAN single point with band energies, 40 runs (16 atoms, 392 k-points, spin-polarised): from 37 s (bands at 44 k-points) to 4.3 min (bands at 496 k-points) on 16 vCPUs, summing to 87 min.", "BoltzTraP2, band interpolation and Boltzmann transport, 5 runs (16 atoms): from 6 s (20 bands, 44 irreducible k-points) to 22 s (22 bands, 1,296 irreducible k-points) on 4 vCPUs (AMD EPYC), summing to 51 s.", "BoltzTraP2, band interpolation and Boltzmann transport, 2 runs (16 atoms, 22 bands): 73 s (3,474 irreducible k-points) and 11 min (9,205 irreducible k-points) on 32 vCPUs (AMD EPYC).", "Together these used 30 vCPU-hours."]}}